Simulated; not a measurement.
{"formula": "BaAg2Se2", "space_group": "I4/mmm", "property": "spin–orbit splittings at the band edges", "method": {"name": "r²SCAN with spin–orbit coupling", "program": "dft", "known_error": "In our tests on 11 semiconductors with no atom heavier than tellurium, r²SCAN's split-off energies were typically 5% under the measured ones (in Carrier and Wei, arXiv:cond-mat/0403409), while its gaps are usually too narrow, and its spin splittings have had only one test against measurement (Sakano et al., arXiv:1205.3005)."}, "notes": ["The bands, and so the gap, were made self-consistent with spin–orbit coupling, with no atom moved.", "The crystal has an inversion, which with time reversal keeps every level twofold, so no band's spins are split.", "Coordinates of k are in the reciprocal axes of the conventional cell.", "The remaining notes are on the crystal's structure and ground state.", "r²SCAN+rVV10 puts Cu's and Ag's filled d levels too high, so such a compound's gap is typically 0.6 to 1.1 eV too narrow, and can close."], "caution": "The crystal's structure or ground state is in some doubt; see the notes after the results.", "values": {"r²SCAN_gap_without_the_coupling_eV": 1.23, "r²SCAN_gap_with_the_coupling_eV": 1.22, "valence_top_at": "near k = (0.14, 0.14, 1)", "conduction_bottom_at": "Γ", "valence_spin_splitting_meV": 0, "valence_spin_splitting_coefficient_α_eV_Å": 0, "conduction_spin_splitting_meV": 0, "conduction_spin_splitting_coefficient_α_eV_Å": 0}, "structure": {"cell": {"a": 4.162, "c": 14.152}, "sites": [["Ag", "4d", 0, 0.5, 0.25], ["Ba", "2a", 0, 0, 0], ["Se", "4e", 0, 0, 0.3783]], "relaxed_in": "r²SCAN+rVV10", "starting_structure": "a calculated one from the Alexandria database"}, "ground_state": {"method": "r²SCAN+rVV10", "program": "dft", "energy_above_hull_meV_per_atom": 9, "magnetic_order": "none"}, "notes_on_the_results": {"notes": ["Without the coupling, neither edge is a threefold level that lies clear of the other bands, so no split-off energy is given.", "The remaining notes are on the crystal's structure and ground state.", "The crystal lies 9 meV per atom above another structure of this formula, one built by analogy with a form of BaAg₂Te₂, in space group Pnma."]}, "run_times": {"this_property": ["r²SCAN single point, 2 runs (5 atoms): 6 s (72 k-points) and 14 s (400 k-points) on 4 vCPUs (AMD EPYC).", "r²SCAN single point with band energies, 3 runs (5 atoms, 72 k-points): from 7 s (bands at 17 k-points) to 10 s (bands at 54 k-points) on 4 vCPUs (AMD EPYC), summing to 24 s.", "r²SCAN+SOC single point with band energies (5 atoms, 72 k-points, with a search for the band edges over many further k-points): 6 s on 16 vCPUs (AMD EPYC).", "Together these used 4.5 vCPU-minutes."]}}